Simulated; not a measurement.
{"material": "A free film of monoclinic (P2₁/c) Hf0.5Zr0.5O2 with (001) faces, 5 layers of cations thick, at its crystal's own lattice, bare", "series": ["A free film of monoclinic (P2₁/c) Hf0.5Zr0.5O2 with (001) faces, at its crystal's own lattice, bare. What changes is the thickness.", "A free film of a compound in the phase monoclinic (P2₁/c) with (001) faces, 5 layers of cations thick, at its crystal's own lattice, bare. What changes is the compound.", "A free film of Hf0.5Zr0.5O2 with faces that come from the fluorite cube's {100}, 5 layers of cations thick, at its crystal's own lattice, bare. What changes is the phase and its face."], "method": "Plane-wave PAW DFT in VASP 6.6.1, with static nuclei and a 600 eV cutoff, on a neutral periodic film of Hf5Zr5O20 with 14 Å of vacuum and a dipole correction. It was cut from the crystal's r²SCAN+rVV10 structure (indexed on a cell of 5.109, 5.208 and 5.269 Å at 90.0°, 99.2° and 90.0°), with a face of 5.109 × 5.208 Å at 90.0°. Hf and Zr fill alternate planes, which cross the film. Energies are on a 2×2 k-mesh that is shifted off Γ. Levels are on a 2×2 one with Γ, which can miss a band's edge, and so are HSE06's energies, as differences from r²SCAN+rVV10's. One-shot HSE06 is HSE06's energy and levels on r²SCAN+rVV10's orbitals, without self-consistency. There is no vibrational energy, substrate or electrode. The learned potential PET-MAD, with an electrostatic term of ours, relaxed 324 arrangements of a face on 1 cut between the layers of cations, with the inside held, and then 10 whole films. It also relaxed 3 starts made from the forms that like films take at another thickness or strain, in a smaller cell or in a like compound, or from its own with Hf and Zr exchanged. With steps from PET-MAD, r²SCAN+rVV10 relaxed 1 structure. No larger cell was searched, and no other phase unless this film or a like one fell into it. Every atom was free, with no symmetry. The other functionals' values are single points on that structure and on its crystal's. By our own marks, a film keeps its phase if at most a twentieth of its middle layers' bonds break, as few are new, and as vectors they lie within 0.42 Å of the crystal's on average. A bond that moves by over 1.2 Å counts as broken.", "known_errors": ["r²SCAN+rVV10's bare surface energies, as means over Wulff shapes, against 17 measured on oxides, nearly all by calorimetry on powders: 28% off on average (our mark is 25%), and 7 are too large in size; the changes between them are 79% off (mark 50%), and 37 of 49 go the right way. This missed our marks. The measurements disagree too: monoclinic ZrO2 has 3.45 J/m² by its heat of solution (Radha et al., 2009), and 1.93 by that of adsorbing water (Drazin and Castro, 2015).", "r²SCAN+rVV10's shifts of the outer atoms, against 18 from diffraction on TiO2, Al2O3, MgO and ZnO: 64% off on average (our mark is 40%), and 12 are too large in size; 16 of 18 have the right sign. This missed our marks.", "The crystals' ionisation energies in HSE06, one-shot or self-consistent, against 9 from photoemission on oxides and GaN: 7% off on average (our mark is 10%), and 3 are too large in size; the changes between them are 71% off (mark 50%), and 24 of 27 go the right way. This missed our marks.", "A search with twice the effort, from another seed, found a lower form, by over 0.02 J/m², in 0 of 40 bare films that keep their phase. The largest gain was 0.00 J/m², or 0% of their mean surface energy.", "The records give the forms so found, but a film with no such start may have missed as much.", "In PBEsol, Quantum ESPRESSO's energies for each area differ from VASP's by 1.1% on average, in 82 of our bare films.", "On average over the 306 of our bare Hf0.5Zr0.5O2 films that had both, one-shot HSE06 differs from self-consistent HSE06 by 0.2% in the energy for each area, +0.05 eV (+0.6%) in the ionisation energy and +0.13 eV (+2.4%) in the gap."], "thickness_at_the_crystal's_density_nm": 1.3, "r²SCAN+rVV10_phase": "Of the 28 bonds that its middle has as cut, it has broken 0, and it has made 0 new. As vectors they lie 0.16 Å from the crystal's. The coordination there is 6.5. So it keeps its phase.", "energies": {"about": "The film's energy over that of its crystal, for the area of its two faces, so it's their mean.", "surface_energy_J_per_m2": {"r²SCAN+rVV10": 1.915, "r²SCAN": 1.662, "PBEsol": 1.614, "LDA": 1.902, "one-shot HSE06": 1.538, "HSE06": 1.536, "spread_as_percent_of_the_main_value": 20}, "the_compound's_usual_phase": "monoclinic (P2₁/c)", "the_film's_energy_over_that_phase's_crystal_meV_per_cation": {"r²SCAN+rVV10": 636.4, "r²SCAN": 552.4, "PBEsol": 536.2, "LDA": 632.1, "one-shot HSE06": 510.8, "HSE06": 510.1}, "its_own_crystal's_part_of_that_meV_per_cation": {"r²SCAN+rVV10": 0.4, "r²SCAN": 0.3, "PBEsol": 0.1, "LDA": 0.3, "one-shot HSE06": 0.1, "HSE06": 0.1}}, "r²SCAN+rVV10_stress": {"about": "The film's stress beyond its crystal's, as the mean of its two faces. It's positive where a face would shrink, and x is along the cell's first axis.", "surface_stress_N_per_m": {"xx": 2.92, "yy": 4.24, "xy": 0.15}}, "levels_eV": {"the_top's_vacuum_over_the_bottom's": {"r²SCAN+rVV10": 0.06, "r²SCAN": 0.06, "PBEsol": 0.05, "LDA": 0.04, "HSE06": 0.06}, "about_the_edges": "Against the vacuum beside each face. The film's own edges are its last filled and first empty levels, wherever in the film they lie. The crystal's edges are those of the bulk, placed by the mean potential at the middle layers' cations, so they leave out surface states and confinement.", "the_film's_own_edges": {"r²SCAN+rVV10": {"top": {"ionisation_energy": 7.32, "electron_affinity": 3.41}, "bottom": {"ionisation_energy": 7.26, "electron_affinity": 3.35}, "gap": 3.92}, "one-shot HSE06": {"top": {"ionisation_energy": 8.09, "electron_affinity": 2.96}, "bottom": {"ionisation_energy": 8.03, "electron_affinity": 2.9}, "gap": 5.13}, "HSE06": {"top": {"ionisation_energy": 8.03, "electron_affinity": 3.02}, "bottom": {"ionisation_energy": 7.98, "electron_affinity": 2.96}, "gap": 5.01}}, "the_crystal's_edges": {"r²SCAN+rVV10": {"top": {"ionisation_energy": 7.72, "electron_affinity": 3.4}, "bottom": {"ionisation_energy": 7.66, "electron_affinity": 3.34}, "gap": 4.32}, "one-shot HSE06": {"top": {"ionisation_energy": 8.46, "electron_affinity": 2.95}, "bottom": {"ionisation_energy": 8.39, "electron_affinity": 2.89}, "gap": 5.51}, "HSE06": {"top": {"ionisation_energy": 8.43, "electron_affinity": 3.02}, "bottom": {"ionisation_energy": 8.38, "electron_affinity": 2.96}, "gap": 5.41}}}, "r²SCAN+rVV10_structure": {"about": "Coordinations are Hoppe's effective ones, with their weighted bond lengths. An anion's charge is Bader's, with its hydrogens'. A face's anions are those down to 1.2 Å under its outer layer of cations.", "space_group_within_0.05_A": "P1", "its_cut_leaves_two_like_faces": true, "the_crystal": {"coordination": 6.7, "bond_A": 2.134, "bader_charge_e": 2.66, "anions": ["4 O on 3 cations at 2.09 Å, -1.31 e", "4 O on 4 cations at 2.20 Å, -1.36 e"]}, "layers_of_cations_from_the_top": {"coordination": [4.9, 6.3, 6.5, 6.2, 4.9], "bond_A": [2.059, 2.121, 2.126, 2.119, 2.06], "bader_charge_e": [2.6, 2.66, 2.66, 2.66, 2.59]}, "spacings_between_them_A": [2.647, 2.642, 2.64, 2.644], "their_changes_from_the_crystal's_percent": [1.8, 1.6, 1.5, 1.7], "each_face's_anions_and_any_foreign_ones_inside": {"top": ["2 O on 2 cations at 2.03 Å, -1.28 e", "1 O on 3 cations at 2.06 Å, -1.28 e", "1 O on 4 cations at 2.24 Å, -1.37 e"], "bottom": ["2 O on 2 cations at 2.03 Å, -1.27 e", "1 O on 3 cations at 2.06 Å, -1.28 e", "1 O on 4 cations at 2.25 Å, -1.37 e"]}, "cell_A": [[5.109, 0.0, 0.0], [0.0, 5.208, 0.0], [0.0, 0.0, 26.6]], "fractional_positions": {"O": "0.4669 0.7934 0.7370; 0.0147 0.2987 0.7254; 0.9511 0.7932 0.6749; 0.5482 0.2484 0.6601; 0.4814 0.7340 0.6399; 0.0941 0.1824 0.6227; 0.0134 0.6819 0.5769; 0.6331 0.2425 0.5570; 0.5503 0.7528 0.5423; 0.1755 0.3082 0.5231; 0.0946 0.8119 0.4778; 0.7132 0.2548 0.4574; 0.6309 0.7449 0.4426; 0.2543 0.1887 0.4244; 0.1778 0.6829 0.3773; 0.7790 0.2311 0.3601; 0.7177 0.7432 0.3395; 0.3145 0.2894 0.3264; 0.2616 0.7982 0.2746; 0.8013 0.2807 0.2630", "Zr": "0.7077 0.5437 0.7040; 0.7731 0.9536 0.6061; 0.8554 0.5396 0.5072; 0.9414 0.9528 0.4074; 0.0273 0.5306 0.3047", "Hf": "0.2425 0.0331 0.6938; 0.3303 0.4521 0.5926; 0.4156 0.0407 0.4928; 0.4950 0.4546 0.3942; 0.5604 0.0414 0.2980"}}, "run_times": ["a crystal's r²SCAN+rVV10 relaxation in VASP, with steps from PET-MAD, 6 runs (12 to 24 atoms): 246 to 776 s each on 16 vCPUs (AMD EPYC, Intel Xeon).", "a search of the faces with the learned potential PET-MAD, 2 runs (30 atoms): 117 to 395 s each on 16 vCPUs (Intel Xeon).", "a film's r²SCAN+rVV10 relaxation in VASP, with steps from PET-MAD (30 atoms): 320 s on 16 vCPUs (Intel Xeon).", "relaxations with the learned potential PET-MAD (30 atoms): 21 s on 8 vCPUs (AMD EPYC).", "a film's single points in VASP, in r²SCAN+rVV10, r²SCAN, PBEsol and the LDA, with Bader's charges by critic2 (30 atoms): 432 s on 16 vCPUs (AMD EPYC).", "a film's one-shot HSE06 single point in VASP, after one in r²SCAN+rVV10 (30 atoms): 364 s on 16 vCPUs (AMD EPYC).", "a film's HSE06 single point in VASP, after one in r²SCAN+rVV10 (30 atoms): 2,400 s on 16 vCPUs (AMD EPYC).", "a crystal's single points in VASP, in r²SCAN+rVV10, r²SCAN, PBEsol and the LDA, with Bader's charges by critic2 (12 atoms): 230 s on 8 vCPUs (AMD EPYC).", "a crystal's one-shot HSE06 single point in VASP, after one in r²SCAN+rVV10, 3 runs (12 atoms): 151 to 210 s each on 8 vCPUs (AMD EPYC).", "a crystal's HSE06 single point in VASP, after one in r²SCAN+rVV10 (12 atoms): 619 s on 16 vCPUs (Intel Xeon).", "a crystal's single points in VASP, in r²SCAN+rVV10, r²SCAN, PBEsol and the LDA, with Bader's charges by critic2, 2 runs (12 atoms): 261 to 322 s each on 16 vCPUs (AMD EPYC).", "a crystal's HSE06 single point in VASP, after one in r²SCAN+rVV10, 2 runs (12 atoms): 861 to 929 s each on 32 vCPUs (AMD EPYC)."]}